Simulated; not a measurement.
{"title": "Diffusion of Al through Ni₂Si, by Ni vacancies", "series": ["Al in silicides, on a metal's site", "Guests in Ni₂Si, on the Ni site"], "method": "Plane-wave PAW DFT in our DFT code, in a neutral periodic cell of the ideal crystal, of fixed size, at 0 K, with no zero-point energy or spin–orbit coupling. The learned potential PET-OMat-S 1.0 proposed starting structures, and gives none of the values. r²SCAN relaxed them with quicker settings: a 2×2×2 k-mesh, a smearing of 0.2 eV, coarser grids, larger cores for a host's late metals, and plane waves that fade out around 390 eV. r²SCAN's energies are single points at those structures, on a 7×7×6 mesh (interpolated from a coarser one) with that cutoff at 510 eV and a search for lower electronic and magnetic states, and are extrapolated from a smearing of 0.1 eV to none. PBEsol, RPBE and optB86b-vdW gave single points on the coarse mesh, with spin only where r²SCAN has moments and with those structures stretched to each one's own lattice, and take r²SCAN's correction for the mesh.", "search": "The potential found 49 forms and tried 129 paths between them. r²SCAN then made 34 relaxations, screened the saddles that could matter by single points, and made 20 climbing-image elastic bands, from bent starts. No saddle's vibrations were calculated. The search allows one vacancy, within 4.6 Å of the guest, and at most one host atom on a wrong site, so it leaves out clusters of vacancies. This is diffusion through the perfect lattice, while in a real film grain boundaries are often much faster.", "definitions": "The migration barrier is the highest saddle of the lowest path found on which the guest can travel without end, over the defect's lowest form. The pair has to travel as a whole, so the vacancy must also get round the guest, or leave it and come back. A binding energy is positive where the two attract. The activation energies are the highest saddle over the lone guest on its site, with and without the cost of making the vacancy, and hold at low temperature while few guests are paired. But where a vacancy costs less than the binding energy, most guests on these sites are paired in equilibrium, so the one with equilibrium vacancies counts from the pair, and equals the migration barrier. Clusters aren't allowed for. A guest that prefers another sort of site has to pay that difference too. A removed host atom goes to a reservoir at either of two limits. Each is where the host meets that pure element (face-centred cubic Ni; diamond-cubic Si) or, if that comes first, where the other element's vacancies cost nothing. Each method has its own limits, which are named as in r²SCAN. These are outer bounds, which ignore antisites, the host's other compounds and any that the guest would form. A relaxation volume is by how much the defect would swell the crystal at a fixed shape (which the bulk modulus also assumes), and directions are on the conventional cell's three axes.", "known_errors": "Against measurements, the main method's activation energies with equilibrium vacancies, taken at a pure element's chemical potential or midway between the two and not at these records' narrower limits, were 51% off on average (2.25 eV, and at worst 101% too high, for Mo in MoSi₂) for 10 cases in TiC, ZrC, NbC, NiAl, MoSi₂, TiSi₂, CoSi₂ and TiN, and 9 were too high. That misses our mark for the values. The other functionals erred alike. The cell's size and the search's limits explain a part. The rest, which wasn't tested, is probably that real samples are off stoichiometry, and diffuse by clusters of defects or along boundaries. So diffusion in a real film may be many decades faster. The barrier wasn't checked apart from the other terms. In tests, a final mesh 1.6 times as dense moved 9 barriers by 0.01 eV on average (0.4% of their size, and 0.03 eV at most), and 21 vacancies' formation energies by 0.03 eV on average (1.4% of their size, and 0.13 eV at most). Cells of twice the size moved 14 barriers by 0.09 eV on average (3.0% of their size, and 0.39 eV at most), and 12 vacancies' formation energies by 0.07 eV on average (2.3% of their size, and 0.29 eV at most). VASP in our DFT code's place moved 7 barriers by 0.01 eV on average (0.3% of their size, and 0.02 eV at most), and 4 vacancies' formation energies by 0.01 eV on average (0.3% of their size, and 0.02 eV at most). The search can miss a lower path or form. Of 53 routes that a test searched again, twice as hard and with other potentials, 4 ended with a saddle or a resting form over 0.1 eV lower, and 2 with one that much higher, by up to 23% of the barrier. Binding energies are less sure in proportion. The denser mesh moved 7 of them by 0.03 eV on average (9% of their size, and 0.06 eV at most), and the larger cells moved 10 by 0.04 eV (10%, and 0.14 eV at most).", "host": {"name": "Ni₂Si", "structure": "Co₂Si type", "space_group": "Pnma (62)", "r²SCAN lattice constants, Å": [4.93, 3.698, 7.01], "r²SCAN bulk modulus, GPa": 219, "supercell": "96 sites, at least 10.19 Å from their images", "formation energy, eV per atom": {"r²SCAN": -0.53, "PBEsol": -0.62, "RPBE": -0.51, "optB86b-vdW": -0.54}, "r²SCAN mean Bader charges, e": {"Ni": -0.28, "Si": 0.56}, "r²SCAN chemical potentials, in eV from the pure elements'": {"Ni-rich": {"Ni": 0.0, "Si": -1.58}, "Si-rich": {"Ni": -0.79, "Si": 0.0}}}, "values": {"migration barrier, eV": {"r²SCAN": 1.38, "PBEsol": 1.38, "RPBE": 1.23, "optB86b-vdW": 1.31}, "vacancy's formation energy, eV": {"against pure Ni": {"r²SCAN": 1.15, "PBEsol": 1.26, "RPBE": 1.13, "optB86b-vdW": 1.16}, "Ni-rich": {"r²SCAN": 1.15, "PBEsol": 1.26, "RPBE": 1.13, "optB86b-vdW": 1.16}, "Si-rich": {"r²SCAN": 0.36, "PBEsol": 0.32, "RPBE": 0.36, "optB86b-vdW": 0.36}}, "activation energy with equilibrium vacancies, eV": {"Ni-rich": {"r²SCAN": 2.35, "PBEsol": 2.43, "RPBE": 2.18, "optB86b-vdW": 2.28}, "Si-rich": {"r²SCAN": 1.56, "PBEsol": 1.5, "RPBE": 1.41, "optB86b-vdW": 1.47}}, "binding energy of the lowest pair, eV": {"r²SCAN": 0.19, "PBEsol": 0.21, "RPBE": 0.18, "optB86b-vdW": 0.2}, "activation energy at a fixed concentration of vacancies, eV": {"r²SCAN": 1.19, "PBEsol": 1.18, "RPBE": 1.05, "optB86b-vdW": 1.11}, "the path's highest hop that moves the guest": {"in which": "the guest moves 2.29 Å", "its top over the lowest pair, eV": {"r²SCAN": 1.17, "PBEsol": 1.12, "RPBE": 0.98, "optB86b-vdW": 1.03}}, "directions": "That barrier is for travel along [1 0 0] or any equivalent. A vacancy that goes further than 4.6 Å from the guest wasn't tried, and might open more directions at that barrier.", "migration barrier in all three dimensions (an upper bound), eV": {"r²SCAN": 1.62, "PBEsol": 1.68, "RPBE": 1.4, "optB86b-vdW": 1.52}, "agreement": "r²SCAN, PBEsol, RPBE and optB86b-vdW put the migration barrier from 1.23 to 1.38 eV, a spread of 11% of r²SCAN's value."}, "rates": {"about": "Each is log₁₀ of a rate in s⁻¹, as ν exp(−E/kT) with that functional's energy. ν is 4.3 THz, the frequency in a sine-shaped well of the limiting hop's r²SCAN height, length and mass. That leaves out the entropy and the number of equivalent hops, which can add two or more decades, and an error of 0.1 eV is 0.75 decades at 400 °C.", "one pair's passages over the highest saddle": {"100 °C": {"r²SCAN": -6.0, "PBEsol": -6.0, "RPBE": -3.9, "optB86b-vdW": -5.1}, "400 °C": {"r²SCAN": 2.3, "PBEsol": 2.3, "RPBE": 3.5, "optB86b-vdW": 2.8}, "800 °C": {"r²SCAN": 6.1, "PBEsol": 6.1, "RPBE": 6.9, "optB86b-vdW": 6.5}}}, "the lowest form, in r²SCAN": {"form": "The guest is on a site of Ni, 0.17 Å from its centre. Empty site: Ni (4.7 Å from the guest).", "guest's nearest atoms' distances, Å": {"Ni": [2.43, 2.44, 2.47, 2.48, 2.49, 2.55, 2.56, 2.68], "Si": [2.51, 2.51, 2.61, 2.61, 2.85, 3.13]}, "guest's Bader charge, e": 2.2, "guest's Bader volume, Å³": 4.4, "guest's moment, μB": 0.0, "relaxation volume, Å³": -0.7, "atoms around the guest (x y z from it, Å)": "Ni 0.68 0.00 2.33; Ni 2.41 0.00 0.43; Ni 1.27 -1.76 -1.19; Ni 1.27 1.76 -1.19; Ni -2.46 0.00 0.39; Si -1.32 1.94 -0.88; Si -1.32 -1.94 -0.88; Ni -1.03 1.85 1.43; Ni -1.03 -1.85 1.43; Si 1.31 1.93 1.17; Si 1.31 -1.93 1.17; Ni -1.75 0.00 -2.03; Si 0.82 0.00 -2.73; Si -1.64 0.00 2.67"}, "the highest saddle, in r²SCAN": {"on a hop in which": "an atom of Ni moves 2.42 Å", "that atom's nearest atoms' distances, Å": {"Si": [2.18, 2.21, 2.34], "Ni": [2.35, 2.35, 2.48, 2.56]}, "guest's nearest atoms' distances, Å": {"Ni": [2.39, 2.41, 2.49, 2.49, 2.52, 2.53, 2.55, 2.65], "Si": [2.51, 2.53, 2.6, 2.65, 2.73, 3.11]}, "guest's Bader charge, e": 2.22, "guest's Bader volume, Å³": 4.3, "guest's moment, μB": 0.0, "relaxation volume, Å³": 3.2, "atoms around the guest (x y z from it, Å)": "Ni 0.68 0.00 2.29; Ni 1.25 -1.64 -1.25; Ni -2.45 0.00 0.41; Ni 2.45 0.03 0.43; Si -1.33 1.94 -0.89; Ni -1.01 1.84 1.40; Ni -0.98 -1.87 1.39; Si -1.17 -2.06 -0.89; Ni 1.35 1.81 -1.18; Si 1.32 1.93 1.15; Si 1.43 -1.89 1.19; Ni -1.75 -0.03 -2.00; Si 0.83 0.06 -2.60; Si -1.62 -0.02 2.65"}, "path": {"about": "Energies here are r²SCAN's with the quicker settings, over form A, which is the lowest with the final ones. These hops can be repeated without end, and each round advances the guest by 2.47 Å along [1 0 0] on average.", "forms": {"A": {"energy, eV": 0.0, "form": "The guest is on a site of Ni, 0.17 Å from its centre. Empty site: Ni (4.7 Å from the guest)."}, "B": {"energy, eV": 0.02, "form": "The guest is on a site of Ni, 0.17 Å from its centre. Empty site: Ni (4.5 Å from the guest)."}, "C": {"energy, eV": 0.23, "form": "The guest is on a site of Ni, 0.19 Å from its centre. Empty site: Ni (3.6 Å from the guest)."}, "D": {"energy, eV": 0.11, "form": "The guest is on a site of Ni, 0.19 Å from its centre. Empty site: Ni (2.8 Å from the guest)."}, "E": {"energy, eV": 0.19, "form": "The guest is on a site of Ni, 0.23 Å from its centre. Empty site: Ni (2.4 Å from the guest)."}, "F": {"energy, eV": 0.23, "form": "The guest is on a site of Ni, 0.24 Å from its centre. Empty site: Ni (2.6 Å from the guest)."}, "G": {"energy, eV": 0.16, "form": "The guest is on a site of Ni, 0.2 Å from its centre. Empty site: Ni (3.7 Å from the guest)."}, "H": {"energy, eV": 0.1, "form": "The guest is on a site of Ni, 0.2 Å from its centre. Empty site: Ni (4.4 Å from the guest)."}, "I": {"energy, eV": 0.16, "form": "The guest is on a site of Ni, 0.19 Å from its centre. Empty site: Ni (4.5 Å from the guest)."}, "J": {"energy, eV": 0.26, "form": "The guest is on a site of Ni, 0.21 Å from its centre. Empty site: Ni (2.4 Å from the guest)."}}, "hops": [{"from": "B", "to": "C", "in which": "an atom of Ni moves 2.59 Å", "top, eV": 1.21}, {"from": "C", "to": "D", "in which": "an atom of Ni moves 2.47 Å", "top, eV": 1.03}, {"from": "D", "to": "E", "in which": "an atom of Ni moves 2.1 Å", "top, eV": 0.99}, {"from": "E", "to": "F", "in which": "an atom of Ni moves 2.53 Å", "top, eV": 1.23}, {"from": "F", "to": "G", "in which": "an atom of Ni moves 2.61 Å", "top, eV": 1.28}, {"from": "G", "to": "H", "in which": "an atom of Ni moves 2.42 Å", "top, eV": 1.42}, {"from": "H", "to": "I", "in which": "an atom of Ni moves 2.55 Å", "top, eV": 1.28}, {"from": "I", "to": "J", "in which": "an atom of Ni moves 2.55 Å", "top, eV": 1.25}, {"from": "J", "to": "E", "in which": "the guest moves 2.29 Å", "top, eV": 1.19}, {"from": "E", "to": "D", "in which": "an atom of Ni moves 2.1 Å", "top, eV": 0.99}, {"from": "D", "to": "C", "in which": "an atom of Ni moves 2.47 Å", "top, eV": 1.03}, {"from": "C", "to": "B", "in which": "an atom of Ni moves 2.59 Å", "top, eV": 1.21}]}, "run_times": ["r²SCAN relaxation of the perfect supercell, in our DFT code (96 atoms): 31 s on 16 vCPUs (AMD EPYC).", "r²SCAN single points at the full cutoff, on the fine mesh with a search for lower electronic states, and on the coarse mesh, in our DFT code, 12 runs (95 to 96 atoms): 29 to 37 s each on one H100.", "single points in PBEsol, RPBE, optB86b-vdW, in our DFT code, 4 runs (95 to 96 atoms): 11 to 42 s each on one H100.", "relaxations of a reference crystal or molecule in each functional, in our DFT code, 8 runs (1 to 12 atoms): 6 to 52 s each on 8 vCPUs (AMD EPYC, Intel Xeon).", "a search for forms and paths with the learned potential PET-OMat-S 1.0, which only proposes structures (95 atoms): 648 s on 8 vCPUs (AMD EPYC).", "a stretch of the search for the lowest path, which is many r²SCAN relaxations and elastic bands, in our DFT code (95 atoms): 256 s on one H100.", "a search for single sites' forms with the learned potential PET-OMat-S 1.0, which only proposes structures, 2 runs (95 to 96 atoms): 80 to 501 s each on 4 vCPUs (AMD EPYC, Intel Xeon).", "r²SCAN relaxations of one site, in our DFT code, 2 runs (95 to 96 atoms): 75 to 171 s each on 8 vCPUs (AMD EPYC, AMD EPYC 9755)."]}